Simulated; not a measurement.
{"formula": "Nb2Mo2C3", "space_group": "C2/m", "property": "plasma frequency and Fermi velocity", "method": {"name": "r²SCAN", "program": "The DFT code and BoltzTraP2 26.3.1", "known_error": "In our tests on 28 metals, its plasma frequencies missed the measured ones by 13% in the median and were mostly too high, most of all in the magnets Fe and FeSn, at 1.7 and 2.6 times the measured."}, "notes": ["BoltzTraP2 interpolated the bands from 774 irreducible k-points. The sums over the Fermi surface are at 300 K, without spin–orbit coupling. The plasma frequency is Drude's, unscreened. All electrons are taken to have one mean free path λ, which isn't calculated. Correlations that make electrons heavier are left out."], "values": {"plasma_frequency_eV": 4.05, "rms_fermi_velocity_1e5_m_per_s": 3.93, "resistivity_times_mean_free_path_1e-16_ohm_m2": 13.5, "lowest_plasma_frequency_eV": 3.29, "highest_plasma_frequency_eV": 4.43, "resistivity_times_mean_free_path_along_best_axis_1e-16_ohm_m2": 11.6, "resistivity_times_mean_free_path_along_worst_axis_1e-16_ohm_m2": 19.5}, "structure": {"cell": {"a": 10.404, "b": 3.116, "c": 5.381, "beta": 103.52}, "sites": [["Nb", "4i", 0.3779, 0, 0.132], ["Mo", "4i", 0.1418, 0, 0.3564], ["C", "2a", 0, 0, 0], ["C", "4i", 0.2484, 0, 0.753]], "relaxed_in": "r²SCAN", "starting_structure": "a calculated one from the Open Quantum Materials Database"}, "ground_state": {"method": "r²SCAN", "program": "dft", "energy_above_hull_meV_per_atom": 40, "magnetic_order": "none"}, "notes_on_the_results": {"notes": ["The plasma frequency is 4.43 eV along b, 4.33 at 4° from [101] and 3.29 at 21° from c, with a root mean square of 4.05. On their own k-mesh, these sums have 0.49 states per eV and atom at the Fermi level.", "The resistivity times λ is 11.6 × 10⁻¹⁶ Ω m² along b, 11.9 at 7° from [101] and 19.5 at 23° from c, with a harmonic mean of 13.5."]}, "run_times": {"this_property": ["r²SCAN single point with band energies, 3 runs (7 atoms, 540 k-points): from 9 s (bands at 320 k-points) to 10 s (bands at 774 k-points) on 16 vCPUs (AMD EPYC), summing to 29 s.", "BoltzTraP2, band interpolation and Boltzmann transport, 2 runs (7 atoms, 5 bands): 5 s (262 irreducible k-points) and 6 s (774 irreducible k-points) on 4 vCPUs (Intel Xeon).", "Together these used 8.5 vCPU-minutes."]}}